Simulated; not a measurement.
{"formula": "Mg14ZnBi", "space_group": "P-6m2", "property": "Bader charges", "method": {"name": "r²SCAN, with Bader's analysis of the density", "program": "our DFT code", "known_error": "In our tests on over 100 crystals, our DFT code's and VASP's mean charges of an element differed by 0.01 e in the median, and by about 0.3 e at most, in perchlorates, where our DFT code's match a calculation with all the electrons."}, "notes": ["A Bader charge is not an oxidation state: in a salt it's usually smaller, and in an alloy it also counts how the atoms share the space.", "Our own script averages the atoms' charges, and gives any maximum of the density on a bond between two like atoms of a non-metal or metalloid to those atoms.", "Electrons between the atoms, as in an electride, count as an atom's unless the density has a maximum there.", "The values leave out spin–orbit coupling."], "caution": "Some of these results are doubtful; see the notes after them.", "values": {"mean_charges_e": {"Mg": null, "Zn": -2.58, "Bi": -2.59}, "mean_basin_volumes_Å3": {"Mg": 13.4, "Zn": 44.0, "Bi": 52.1}, "electrons_outside_the_atoms_per_formula_unit": null}, "structure": {"cell": {"a": 6.334, "c": 10.284}, "sites": [["Mg", "2g", 0, 0, 0.2494], ["Mg", "3j", 0.835, 0.165, 0], ["Mg", "3k", 0.8332, 0.1668, 0.5], ["Mg", "6n", 0.5001, 0.4999, 0.2392], ["Zn", "1c", "1/3", "2/3", 0], ["Bi", "1d", "1/3", "2/3", 0.5]], "relaxed_in": "r²SCAN", "starting_structure": "a calculated one from the Materials Project"}, "ground_state": {"method": "r²SCAN", "program": "our DFT code", "energy_above_hull_meV_per_atom": 56, "magnetic_order": "none"}, "notes_on_the_results": {"notes": ["The density has maxima away from the nuclei, whose 7.33 electrons per formula unit belong to no atom.", "Some are so faint that a small change of the density could remove them. Mg has +0.89 e with them and about +0.50 without, so its charge is not settled.", "The basins leave out 20% of the cell, where the density is under 0.001 electrons per bohr³ or belongs to no atom.", "The remaining notes are on the crystal's structure and ground state.", "Learned potentials relaxed some other structures of this formula and put them higher, and DFT didn't calculate them, so one may still be lower."]}, "run_times": {"this_property": ["Our DFT code, r²SCAN single point with Bader charges (16 atoms, 847 k-points): 39 s on 16 vCPUs (Intel Xeon)."]}}